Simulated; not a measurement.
{"formula": "RbCdCl3", "space_group": "Pnma", "property": "band gap under pressure", "method": {"name": "r²SCAN+rVV10, from cells of slightly less and more volume with the shape and atoms relaxed, at 0 K", "program": "dft", "known_error": "In our tests of r²SCAN on nine mostly stiff crystals without moments, the gap's dE/d ln V was on average 1.0 eV from the measured one and its dE/dP 7 meV per GPa, though a soft crystal's error per GPa can be many times that."}, "notes": ["The remaining notes are on the crystal's structure and ground state.", "The gap of a halide in r²SCAN+rVV10 is typically 25 to 35% too narrow, by our tests."], "caution": "The crystal's structure or ground state is in some doubt; see the notes after the results.", "structure": {"cell": {"a": 8.882, "b": 4.017, "c": 14.893}, "sites": [["Rb", "4c", 0.0745, 0.25, 0.1736], ["Cd", "4c", 0.334, 0.25, 0.9434], ["Cl", "4c", 0.2125, 0.25, 0.7909], ["Cl", "4c", 0.331, 0.25, 0.5043], ["Cl", "4c", 0.4737, 0.25, 0.1012]], "relaxed_in": "r²SCAN+rVV10", "starting_structure": "a measured one from the Crystallography Open Database"}, "values": {"gap_slope_with_pressure_meV_per_GPa": 43.6, "gap_slope_with_log_volume_eV": -1.09, "least_direct_gap_slope_with_log_volume_eV": -1.73, "hydrostatic_bulk_modulus_GPa": 25.1}, "ground_state": {"method": "r²SCAN+rVV10", "program": "dft", "energy_above_hull_meV_per_atom": 0, "band_gap_eV": 4.33, "magnetic_order": "none"}, "notes_on_the_results": {"notes": ["With 2% less and more volume (steps of 0.02 in ln V), and the shape and atoms relaxed, the pressure changes by +0.53 and −0.47 GPa, which is a bulk modulus of 25.1 GPa. Each 1% of volume changes a by 0.45%, b by 0.23% and c by 0.32%.", "The r²SCAN+rVV10 gap changes by +22 meV when squeezed and by −22 meV when stretched, so dE/d ln V is −1.09 eV and dE/dP is 43.6 meV per GPa.", "The least direct gap changes by +36 meV when squeezed and by −34 meV when stretched, so its dE/d ln V is −1.73 eV and its dE/dP is 69.1 meV per GPa.", "The remaining notes are on the crystal's structure and ground state.", "Learned potentials relaxed some other structures of this formula and put them higher, and DFT didn't calculate them, so one may still be lower."]}, "run_times": {"this_property": ["r²SCAN+rVV10 relaxation in a fixed cell, 8 runs (20 atoms, 84 k-points): from 17 s to 28 s (both of those: 3 steps) on 16 vCPUs (AMD EPYC), summing to 3.0 min.", "r²SCAN+rVV10 single point with band energies, 3 runs (20 atoms, bands at 46 k-points): from 10 s (20 k-points) to 13 s (16 k-points) on 16 vCPUs (AMD EPYC), summing to 35 s.", "Together these used 57 vCPU-minutes."]}}